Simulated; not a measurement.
{"formula": "C11H5F4NO", "space_group": "P-1", "property": "band gap under pressure", "method": {"name": "r²SCAN+rVV10, from cells of slightly less and more volume with the shape and atoms relaxed, at 0 K", "program": "dft", "known_error": "In our tests of r²SCAN on nine mostly stiff crystals without moments, the gap's dE/d ln V was on average 1.0 eV from the measured one and its dE/dP 7 meV per GPa, though a soft crystal's error per GPa can be many times that."}, "notes": ["Its molecules, chains or layers are only weakly bound to one another, so the modulus, and any slope per GPa, is rough.", "The remaining notes are on the crystal's structure and ground state.", "In a crystal of molecules, the gap in r²SCAN+rVV10 was typically 35 to 45% narrower than by G₀W₀ in our tests."], "caution": "Some of these results are doubtful; see the notes after them.", "values": {"gap_slope_with_pressure_meV_per_GPa": -59.3, "gap_slope_with_log_volume_eV": 0.82, "least_direct_gap_slope_with_log_volume_eV": 1.28, "hydrostatic_bulk_modulus_GPa": 13.8}, "structure": {"cell": {"a": 4.93, "b": 7.047, "c": 13.054, "alpha": 100.26, "beta": 96.89, "gamma": 99.53}, "sites": [["C", "2i", 0.0102, 0.2875, 0.0904], ["C", "2i", 0.0293, 0.1243, 0.1475], ["C", "2i", 0.0356, 0.8092, 0.2514], ["C", "2i", 0.0465, 0.6547, 0.3055], ["C", "2i", 0.1928, 0.191, 0.8249], ["C", "2i", 0.1965, 0.0364, 0.8749], ["C", "2i", 0.2555, 0.1287, 0.2219], ["C", "2i", 0.2631, 0.9727, 0.2756], ["C", "2i", 0.2714, 0.6546, 0.378], ["C", "2i", 0.4902, 0.9701, 0.3515], ["C", "2i", 0.4978, 0.8141, 0.4005], ["H", "2i", 0.2341, 0.5065, 0.0373], ["H", "2i", 0.373, 0.0371, 0.933], ["H", "2i", 0.3658, 0.3141, 0.8422], ["H", "2i", 0.4282, 0.2523, 0.2416], ["H", "2i", 0.4313, 0.3564, 0.0928], ["O", "2i", 0.2215, 0.686, 0.9478], ["N", "2i", 0.2474, 0.4033, 0.083], ["F", "2i", 0.1698, 0.4964, 0.7126], ["F", "2i", 0.2784, 0.5073, 0.428], ["F", "2i", 0.2832, 0.1901, 0.5301], ["F", "2i", 0.2947, 0.8787, 0.6242]], "relaxed_in": "r²SCAN+rVV10", "starting_structure": "a measured one from the Crystallography Open Database"}, "ground_state": {"method": "r²SCAN+rVV10", "program": "dft", "energy_above_hull_meV_per_atom": 285, "band_gap_eV": 2.73, "magnetic_order": "none"}, "notes_on_the_results": {"notes": ["With 2% less and more volume (steps of 0.02 in ln V), and the shape and atoms relaxed, the pressure changes by +0.30 and −0.25 GPa, which is a bulk modulus of 13.8 GPa. Each 1% of volume changes a by 0.12%, b by 0.40% and c by 0.32%, and the angles too.", "The r²SCAN+rVV10 gap changes by −16 meV when squeezed and by +17 meV when stretched, so dE/d ln V is 0.82 eV and dE/dP is −59.3 meV per GPa.", "The least direct gap changes by −26 meV when squeezed and by +25 meV when stretched, so its dE/d ln V is 1.28 eV and its dE/dP is −92.6 meV per GPa.", "A slope of under 1 eV in the volume is within the method's error, so even its sign is unsure."]}, "run_times": {"this_property": ["r²SCAN+rVV10 relaxation in a fixed cell, 11 runs (44 atoms, 120 k-points): from 34 s (1 step) to 2.1 min (9 steps) on 16 vCPUs (Intel Xeon), summing to 16 min.", "r²SCAN+rVV10 single point with band energies, 3 runs (44 atoms, 24 k-points, bands at 41 k-points): 12 to 24 s each on 16 vCPUs (Intel Xeon), summing to 57 s.", "Together these used 4.4 vCPU-hours."]}}